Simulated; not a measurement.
{"formula": "Na2SO4", "space_group": "Fddd", "property": "the electronic and static permittivities, Born charges and optical vibrations at Γ", "method": {"name": "the dielectric response, starting from the crystal as relaxed in r²SCAN0", "program": "our DFT code", "run_in": "r²SCAN0", "as_run": ["Our DFT code calculated the response to a field and the vibrations at Γ by perturbation theory in r²SCAN0, for the relaxed crystal. The force constants come from a coarser k-mesh than usual, and are corrected by the change that r²SCAN shows between the two."], "by_quantity": ["birefringence: r²SCAN0, of the electrons alone, at long wavelengths; in size", "refractive index: r²SCAN0, of the electrons alone, at long wavelengths"], "in_general": "Perturbation theory gives the electronic permittivity and, except in most magnets, the Born charges. Where it can't take the ground state's functional, another stands in. Harmonic vibrations give the ions' part. Against measurements, r²SCAN's electronic permittivity was typically 5% off (HSE06's 2%), at worst 31% high or 66% low, and the top frequency 3%. Across 120 crystals, r²SCAN's static permittivity was typically 4% off below 20, and 21% above. Our DFT code gives the electrons' response and force constants. A repeat uses VASP. Our own scripts take slopes where runs give only forces or Berry phases, impose symmetry and sum rules, find the modes, and apply Gonze and Lee's formulas."}, "notes": ["Our DFT code calculated the response to a field and the vibrations at Γ by perturbation theory in r²SCAN0, for the relaxed crystal. The force constants come from a coarser k-mesh than usual, and are corrected by the change that r²SCAN shows between the two."], "values": {"electronic_permittivity": 2.11, "static_permittivity": 5.2, "refractive_index": 1.453, "birefringence": 0.014, "lowest_optical_vibration_at_Γ_in_cm⁻¹": 87, "highest_vibration_at_Γ_without_the_longitudinal_shift_in_cm⁻¹": 1203, "highest_vibration_at_Γ_with_the_longitudinal_shift_in_cm⁻¹": 1257}, "structure": {"origin_choice": 2, "cell": {"a": 5.826, "b": 9.686, "c": 12.186}, "sites": [["Na", "16f", 0.125, 0.4402, 0.125], ["S", "8a", 0.125, 0.125, 0.125], ["O", "32h", 0.0206, 0.2854, 0.4431]], "relaxed_in": "r²SCAN0", "starting_structure": "a measured one from the Crystallography Open Database"}, "notes_on_the_results": {"notes": ["Electronic permittivity ε∞, with the ions held: 2.09 along a, 2.13 along b and 2.11 along c, with a mean of 2.11. Well below the gap and above the vibrations, the mean gives a refractive index of 1.453, and the birefringence is 0.014.", "Born charges in e, as means over directions: Na +1.10, S +3.27, O −1.37 (principal values −2.08, −1.06 and −0.97).", "Static permittivity, with the ions free and the cell held: 5.36 along a, 6.33 along b and 3.93 along c, with a mean of 5.21. Of the 3.09 that the ions add to the mean, 0.87 comes from the vibration at 181 cm⁻¹ (kinetic energy 64% Na and 27% O), 0.65 from that at 149 cm⁻¹ (66% O and 30% Na) and 0.60 from that at 188 cm⁻¹ (58% O and 37% Na). The polar vibrations' mean frequency, weighted by what each adds and taken over inverse squares, is 193 cm⁻¹.", "Optical vibrations at Γ, without the longitudinal shift, run from 87 to 1203 cm⁻¹, and number 39. The lowest one's kinetic energy is 45% Na, 42% O and 13% S, and the highest one's 55% O and 45% S. With the field that a long polar wave brings, the highest frequency in any direction is 1257 cm⁻¹."]}, "run_times": {"this_calculation": ["Our DFT code, r²SCAN0 DFPT Γ-point phonons with their ground state (14 atoms, 3×3×3 k-mesh): 5.6 min on 16 vCPUs (Intel Xeon).", "Our DFT code, r²SCAN DFPT Γ-point phonons with their ground state, 2 runs (14 atoms): 97 s (3×3×3 k-mesh) and 2.8 min (63 k-points) on 16 vCPUs (Intel Xeon).", "Our DFT code, r²SCAN0 single point (14 atoms, 16 k-points): 12 s on 16 vCPUs (Intel Xeon).", "Our DFT code, r²SCAN0 DFPT permittivity and Born charges with their ground state (14 atoms, 16 k-points): 2.9 min on 16 vCPUs (AMD EPYC).", "Together these used 3.5 vCPU-hours."]}}